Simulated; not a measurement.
{"material": "amorphous SiO₂/largely crystalline HfO₂ with an oxide layer of 75% Pa and 25% In", "family": "dipole layers between amorphous silica and largely crystalline hafnia", "design": {"dopant": "In", "codopant": "Pa", "share": 75}, "added_cations_1e14_per_cm2": {"In": 1.81, "Pa": 5.44}, "method": "Learned potentials made this structure. NEP89 quenched the two films, and PET-MAD relaxed them, and then, with every mass set to 25 u, melted the middle of the stack at 5000 K, held it at 3200 K for 4.5 ps, cooled it to 1400 K in 9 ps and then to 100 K, and relaxed it. r²SCAN at 500 eV (PAW, Γ point, dipole correction) then relaxed it for up to 12 steps, towards 0.12 eV/Å. Atoms tagged 0 stayed where the potentials put them, and those tagged 2 moved as one body. The undoped stacks' and crystalline oxides' values were calculated beforehand in the DFT code, with the same PAW files. A threshold shift is the vacuum step of a blank, which is the same stack with a layer of HfO₂, less this stack's.", "check_against_measurements": "This method missed its check: for six elements, differences between mean shifts were 0.32 V off, where 0.25 was allowed and predicting no change gives 0.44. That supports a large change's direction, and not its size. The other quantities are unchecked. No measured shift was compared for In. No measured shift was compared for Pa.", "limits": "There is no silicon channel, gate metal or fixed charge, and the layer was put at the interface by hand. The potentials have no explicit long-range electrostatics. PET-MAD's energies favour large dipoles more than r²SCAN's do, so it probably exaggerates differences between layers. The slab's free faces can set its gap. The melt's height is fixed by an assumed volume for each oxide, which the added thickness mostly repeats.", "note": "This is one small glass. Its step scatters from glass to glass by 0.6 to 1.2 V, depending on the layer, so only the mean of many is a prediction. A state's shares are as the DFT code divides it among the atoms, and another division would give other shares.", "zero_of_the_shifts": "The blank only adds HfO₂ to HfO₂, which should shift nothing, yet its vacuum step lies 0.26 ± 0.05 V from that of the stack with no layer, for an unknown cause. So the zero of these shifts is unsure by about that much, and those from the blank were mostly more negative than the measured ones. This layer's mean shift is negative from the blank and positive from the stack with no layer, so the calculation doesn't show which way it moves a threshold.", "threshold_shift_of_all_cells_V": {"mean": -0.176, "standard_error": 0.06, "cells": 127, "mean_from_the_stack_with_no_layer": 0.085}, "r2SCAN": {"vacuum_step_hafnia_less_silica_eV": -1.491, "slab_gap_eV": 3.129, "highest_filled_state_shares": {"Si": 0.01, "O": 0.9, "Hf": 0.01, "Pa": 0.07, "In": 0.01}, "lowest_empty_state_shares": {"Si": 0.0, "O": 0.1, "Hf": 0.0, "Pa": 0.89, "In": 0.0}, "threshold_shift_V": 0.224, "largest_force_left_eV_per_angstrom": 0.12, "dopants": {"In": {"effective_coordination_number": 5.27, "oxygen_bond_angstrom": 2.136, "share_of_its_oxygens_on_Si": 0.0, "share_of_its_oxygens_on_Hf": 0.75}, "Pa": {"effective_coordination_number": 5.2, "oxygen_bond_angstrom": 2.164, "share_of_its_oxygens_on_Si": 0.45, "share_of_its_oxygens_on_Hf": 0.45}}, "Si_O_Si_bridges": 40, "oxygens_on_one_Si": 16, "O_O_bonds": 0}, "structure_from_the_learned_potentials": {"cell_angstrom": [10.5, 10.5, 30.0], "elements": "Si O Si O O O O O O Si O O Si O O O Si O O O Si O O O Si O O O O O Si O Si Si Si Si Si Si O O O O O Si Si O O O Si O O Si O Si Si O O Si O Si O O O O Si O O O O O Si O O O O Hf O O O O Hf O O Hf O Hf Hf O O O O O Hf O Hf O Hf O Hf Hf Hf O Hf O Hf O Hf O Hf O O Hf O O Hf O Hf O O O O O O Hf Hf Hf Hf O O O O Hf O O O O O O O O O Hf O O O Pa In O O In Pa O Pa O O O O Pa O Pa O O O O O Pa O O O O", "tags": "11010110011110111000000011111010111100011100100100101001100110111001000112222112122212121111211211121212221122211211221112111221122222221111221211111111111111111111111111", "positions_angstrom": [[7.079, 3.289, 16.398], [4.916, 9.429, 12.652], [9.562, 9.841, 6.663], [2.274, 3.281, 12.664], [8.583, 8.67, 6.055], [9.363, 4.319, 18.561], [3.413, 3.379, 16.583], [3.155, 3.699, 8.218], [9.185, 4.072, 5.958], [2.009, 6.419, 10.821], [1.486, 10.009, 10.058], [1.053, 7.467, 10.049], [7.925, 8.357, 9.813], [2.905, 9.26, 7.951], [4.097, 9.183, 10.2], [5.312, 3.167, 9.627], [2.964, 10.011, 9.368], [1.441, 1.63, 7.654], [7.373, 2.01, 6.138], [2.531, 6.176, 7.668], [7.741, 3.559, 6.589], [5.068, 5.57, 7.948], [2.299, 7.861, 5.727], [6.284, 1.317, 8.409], [5.342, 9.712, 11.108], [1.442, 2.958, 9.989], [8.251, 2.65, 13.461], [2.571, 1.451, 18.799], [7.218, 0.024, 13.507], [8.574, 0.166, 7.68], [9.851, 2.397, 13.395], [7.752, 3.458, 8.245], [5.707, 8.539, 16.275], [6.878, 3.69, 9.603], [5.108, 1.569, 9.513], [7.232, 3.354, 12.42], [7.122, 0.737, 7.153], [2.515, 6.272, 6.05], [0.587, 4.054, 7.673], [8.277, 2.277, 17.013], [5.402, 0.84, 10.945], [3.264, 5.737, 10.012], [2.121, 0.061, 5.75], [1.067, 1.28, 6.085], [6.966, 6.039, 11.344], [4.037, 5.784, 5.573], [10.129, 0.573, 5.75], [9.414, 8.984, 9.645], [3.575, 5.255, 8.502], [0.416, 9.106, 7.175], [2.786, 8.476, 14.705], [7.108, 8.424, 6.754], [6.742, 5.25, 9.951], [5.492, 5.781, 6.387], [1.964, 9.177, 6.624], [6.787, 9.26, 10.545], [3.629, 1.006, 9.133], [1.657, 3.068, 8.39], [7.347, 8.009, 8.313], [1.202, 3.601, 11.465], [8.078, 7.139, 10.898], [6.373, 9.893, 6.594], [2.655, 7.214, 12.067], [1.083, 5.207, 11.336], [0.338, 8.883, 10.47], [0.985, 2.749, 5.376], [1.237, 5.369, 5.502], [7.581, 2.947, 10.865], [6.233, 7.219, 6.121], [6.572, 4.59, 6.061], [0.334, 4.105, 6.073], [10.291, 3.044, 11.984], [4.983, 3.994, 20.162], [2.435, 8.198, 22.804], [0.672, 3.264, 24.619], [4.184, 7.084, 23.091], [5.93, 5.677, 22.605], [0.541, 4.39, 20.648], [4.195, 1.504, 20.909], [7.688, 0.457, 24.556], [6.062, 5.574, 20.564], [4.18, 3.268, 24.617], [0.679, 0.455, 24.562], [4.178, 1.833, 23.092], [0.063, 3.138, 14.661], [0.684, 7.081, 23.097], [7.542, 8.151, 18.956], [7.676, 3.267, 24.615], [10.177, 7.852, 14.518], [0.791, 1.531, 20.95], [2.625, 9.438, 18.762], [5.797, 9.348, 19.032], [9.427, 4.417, 24.192], [9.406, 7.092, 18.902], [4.206, 8.055, 19.32], [2.423, 0.421, 22.607], [7.755, 2.792, 19.18], [1.114, 0.266, 16.168], [0.701, 8.156, 19.009], [2.426, 4.416, 24.192], [2.52, 0.229, 20.48], [5.928, 2.948, 22.797], [9.549, 0.17, 20.494], [4.177, 5.708, 24.558], [0.674, 1.83, 23.09], [4.19, 8.516, 24.619], [9.403, 5.573, 20.333], [9.444, 1.616, 19.103], [5.929, 4.418, 24.186], [7.684, 8.517, 24.617], [5.935, 8.201, 22.796], [5.925, 0.225, 20.496], [4.119, 9.442, 20.836], [9.427, 5.677, 22.611], [2.247, 5.575, 20.514], [5.15, 10.041, 15.832], [9.437, 9.669, 24.188], [9.438, 8.198, 22.804], [6.047, 1.538, 18.929], [7.651, 1.587, 20.949], [0.475, 2.531, 17.205], [0.689, 8.514, 24.624], [7.712, 4.333, 20.499], [9.846, 4.065, 16.527], [9.834, 0.738, 17.1], [7.68, 1.833, 23.086], [5.937, 9.666, 24.187], [3.494, 1.497, 14.549], [8.896, 10.286, 15.682], [5.932, 0.424, 22.605], [7.675, 5.709, 24.564], [7.684, 7.084, 23.092], [4.181, 0.457, 24.561], [2.425, 2.945, 22.807], [9.433, 0.424, 22.601], [2.42, 5.672, 22.609], [5.956, 6.814, 19.012], [7.13, 8.393, 17.006], [4.176, 6.62, 20.937], [5.696, 7.631, 14.925], [0.678, 5.706, 24.569], [2.436, 9.666, 24.193], [7.732, 6.869, 20.925], [9.426, 2.951, 22.799], [6.003, 2.465, 15.57], [4.244, 2.847, 18.616], [1.35, 6.928, 15.238], [3.058, 5.602, 14.403], [7.423, 4.978, 12.482], [0.832, 2.873, 19.242], [9.237, 9.477, 13.798], [2.406, 6.935, 19.079], [2.754, 9.691, 16.508], [6.404, 3.8, 17.821], [4.343, 8.113, 17.159], [1.269, 8.15, 16.997], [8.007, 4.451, 15.775], [2.497, 3.485, 14.795], [10.381, 8.997, 12.003], [5.5, 0.992, 14.028], [5.766, 2.835, 12.849], [9.798, 9.713, 18.474], [0.905, 5.157, 16.093], [0.612, 6.867, 20.885], [10.203, 0.837, 13.432], [4.236, 7.334, 13.422], [5.62, 6.729, 11.909], [7.844, 9.575, 20.41], [0.748, 9.505, 20.57], [2.597, 4.145, 19.134]]}, "structure_after_r2SCAN": {"cell_angstrom": [10.5, 10.5, 30.0], "elements": "Si O Si O O O O O O Si O O Si O O O Si O O O Si O O O Si O O O O O Si O Si Si Si Si Si Si O O O O O Si Si O O O Si O O Si O Si Si O O Si O Si O O O O Si O O O O O Si O O O O Hf O O O O Hf O O Hf O Hf Hf O O O O O Hf O Hf O Hf O Hf Hf Hf O Hf O Hf O Hf O Hf O O Hf O O Hf O Hf O O O O O O Hf Hf Hf Hf O O O O Hf O O O O O O O O O Hf O O O Pa In O O In Pa O Pa O O O O Pa O Pa O O O O O Pa O O O O", "tags": "11010110011110111000000011111010111100011100100100101001100110111001000112222112122212121111211211121212221122211211221112111221122222221111221211111111111111111111111111", "positions_angstrom": [[7.571, 3.251, 16.339], [5.153, 9.414, 12.623], [9.562, 9.841, 6.663], [2.473, 3.313, 12.685], [8.583, 8.67, 6.055], [9.934, 4.313, 18.485], [3.959, 3.492, 16.454], [3.155, 3.699, 8.218], [9.185, 4.072, 5.958], [2.17, 6.463, 10.883], [1.57, 10.038, 10.059], [1.211, 7.486, 10.076], [8.031, 8.386, 9.755], [2.905, 9.26, 7.951], [4.204, 9.214, 10.17], [5.383, 3.187, 9.695], [3.038, 10.027, 9.354], [1.441, 1.63, 7.654], [7.373, 2.01, 6.138], [2.531, 6.176, 7.668], [7.741, 3.559, 6.589], [5.068, 5.57, 7.948], [2.299, 7.861, 5.727], [6.284, 1.317, 8.409], [5.466, 9.728, 11.064], [1.522, 3.0, 10.004], [8.488, 2.64, 13.45], [3.29, 1.404, 18.597], [7.546, -0.034, 13.472], [8.574, 0.166, 7.68], [10.09, 2.366, 13.382], [7.752, 3.458, 8.245], [6.236, 8.48, 16.144], [6.953, 3.685, 9.626], [5.152, 1.598, 9.536], [7.491, 3.398, 12.415], [7.122, 0.737, 7.153], [2.515, 6.272, 6.05], [0.587, 4.054, 7.673], [8.831, 2.31, 16.948], [5.492, 0.865, 10.964], [3.36, 5.752, 10.018], [2.121, 0.061, 5.75], [1.067, 1.28, 6.085], [7.192, 6.044, 11.29], [4.037, 5.784, 5.573], [10.129, 0.573, 5.75], [9.531, 8.989, 9.569], [3.575, 5.255, 8.502], [0.416, 9.106, 7.175], [3.256, 8.505, 14.711], [7.108, 8.424, 6.754], [6.883, 5.253, 9.929], [5.492, 5.781, 6.387], [1.964, 9.177, 6.624], [6.914, 9.306, 10.494], [3.676, 1.033, 9.157], [1.657, 3.068, 8.39], [7.347, 8.009, 8.313], [1.384, 3.645, 11.492], [8.254, 7.168, 10.822], [6.373, 9.893, 6.594], [2.875, 7.238, 12.116], [1.242, 5.254, 11.41], [0.443, 8.887, 10.414], [0.985, 2.749, 5.376], [1.237, 5.369, 5.502], [7.725, 2.948, 10.854], [6.233, 7.219, 6.121], [6.572, 4.59, 6.061], [0.334, 4.105, 6.073], [10.473, 3.088, 12.003], [5.49, 4.097, 20.038], [3.111, 8.205, 22.687], [1.348, 3.272, 24.502], [4.86, 7.092, 22.974], [6.605, 5.685, 22.488], [1.176, 4.404, 20.528], [4.832, 1.543, 20.767], [8.364, 0.465, 24.439], [6.701, 5.586, 20.456], [4.856, 3.276, 24.501], [1.354, 0.463, 24.445], [4.853, 1.841, 22.976], [0.369, 3.042, 14.646], [1.36, 7.089, 22.981], [8.187, 8.161, 18.815], [8.352, 3.275, 24.498], [10.576, 7.887, 14.516], [1.471, 1.549, 20.803], [3.237, 9.403, 18.689], [6.456, 9.35, 18.919], [10.102, 4.424, 24.076], [10.059, 7.086, 18.802], [4.859, 8.054, 19.221], [3.098, 0.428, 22.491], [8.369, 2.794, 19.112], [1.659, 0.251, 16.139], [1.357, 8.137, 18.95], [3.102, 4.424, 24.076], [3.179, 0.242, 20.359], [6.604, 2.956, 22.681], [10.187, 0.161, 20.387], [4.852, 5.716, 24.442], [1.35, 1.838, 22.974], [4.866, 8.524, 24.502], [10.041, 5.582, 20.242], [10.068, 1.624, 18.998], [6.605, 4.426, 24.07], [8.359, 8.524, 24.5], [6.61, 8.208, 22.679], [6.574, 0.221, 20.384], [4.781, 9.471, 20.721], [10.103, 5.684, 22.495], [2.925, 5.543, 20.401], [5.655, 9.99, 15.714], [10.113, 9.677, 24.072], [10.113, 8.206, 22.687], [6.676, 1.554, 18.853], [8.318, 1.588, 20.843], [1.052, 2.579, 17.064], [1.364, 8.521, 24.508], [8.324, 4.337, 20.419], [10.282, 4.065, 16.448], [10.406, 0.736, 17.02], [8.355, 1.84, 22.97], [6.612, 9.674, 24.071], [3.929, 1.487, 14.587], [9.363, 10.332, 15.675], [6.607, 0.432, 22.488], [8.351, 5.717, 24.448], [8.36, 7.091, 22.975], [4.856, 0.465, 24.444], [3.101, 2.952, 22.69], [10.108, 0.431, 22.484], [3.096, 5.68, 22.492], [6.609, 6.823, 18.898], [7.674, 8.343, 16.849], [4.841, 6.669, 20.84], [6.149, 7.571, 14.795], [1.354, 5.713, 24.453], [3.111, 9.674, 24.076], [8.379, 6.885, 20.805], [10.102, 2.959, 22.682], [6.496, 2.332, 15.621], [4.869, 2.875, 18.494], [1.757, 6.984, 15.199], [3.446, 5.609, 14.373], [7.729, 5.017, 12.429], [1.424, 2.877, 19.108], [9.523, 9.453, 13.792], [3.072, 6.892, 18.972], [3.34, 9.744, 16.479], [6.952, 3.808, 17.775], [4.914, 8.107, 17.088], [1.88, 8.162, 16.944], [8.441, 4.44, 15.69], [2.827, 3.494, 14.819], [10.471, 8.978, 11.945], [5.877, 1.003, 13.972], [6.032, 2.916, 12.915], [10.405, 9.705, 18.391], [1.344, 5.134, 15.94], [1.296, 6.859, 20.773], [10.445, 0.807, 13.35], [4.553, 7.316, 13.394], [5.842, 6.723, 11.852], [8.482, 9.578, 20.297], [1.395, 9.52, 20.479], [3.182, 4.077, 19.029]]}, "run_times": ["melt and quench of 2 cells with the learned potential PET-MAD, 64 runs (170 atoms): 4,447 to 6,312 s each on 4 vCPUs (AMD EPYC).", "r²SCAN relaxation, 128 runs (170 atoms): 335 to 3,341 s each on 16 vCPUs (AMD EPYC, Intel Xeon).", "HSE06 single point, 4 runs (170 atoms): 583 to 734 s each on 16 vCPUs (AMD EPYC)."]}